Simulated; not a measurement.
{"formula": "BaEu2PtO5", "space_group": "P-4b2", "property": "orbital make-up of the electronic states", "method": {"name": "r²SCAN, with Löwdin's projections of the states", "program": "our DFT code", "known_error": "In our tests on 61 crystals, our DFT code and VASP agreed within 0.05 eV on a centre and 1 point on a share nine times in ten, but another choice of orbitals often changes a share by 10 to 60% of itself, and typically moves a centre by 0.1 eV, or by 0.3 for an early metal's d and 0.7 for a metal's p."}, "notes": ["Our DFT code projects the states on free atoms' orbitals, made orthogonal by Löwdin's method, and our own script averages over energy, so counts and shares are approximate.", "A shell's centre is the mean energy of the middle 80% of its filled states, over all its element's atoms, and its marks are the means around their 10% and 90% points. Its count includes its share of the bonds, so a formally empty shell has one too.", "What a shell has below the lowest energy that is counted, as in the 2s bands of N, O and F, is left out, so its count can be short.", "Energies are from the Fermi level, and states are counted down to −12 eV, or −17 for Ba 5p. A shell may have gaps between its marks, so its centre is a mean and needn't be a level. Weight in a distant band can pull a mark far out, and the centre too.", "Densities of states are of both spins, and are converged to about 5%, except beside narrow peaks and in dips. Those at the Fermi level are averaged over about 0.1 eV, so beside a steep edge they take in its tail.", "The rest of the states lies in shells that aren't named, such as most elements' outer s, or in no orbital, as between the atoms. Most metals' empty p shells aren't projected on, so their neighbours' counts and shares take in part of that weight.", "The empty d shell of Ba is projected on for the shares, and not for the counts.", "The d shells of Ba and Eu are wide enough to take in part of the neighbours' states, so their weight in the filled states and at the Fermi level can be too high.", "These states are calculated without spin–orbit coupling, which would split Ba 5p, Eu 4f and Pt 5d.", "The remaining notes are on the crystal's structure and ground state.", "r²SCAN can make the volume of a compound of divalent Eu 5% too small. It also binds trivalent Eu too weakly, by about 0.6 eV for each Eu atom beyond its usual error, in our test against measurement.", "r²SCAN can choose the wrong magnetic order in a metal."], "caution": "The crystal's structure or ground state is in some doubt; see the notes after the results.", "values": {"filled_shells": {"Ba 5p": {"electrons_per_atom": 5.9, "centre_eV": -12.02, "lower_mark_eV": -12.1, "upper_mark_eV": -11.0}, "Eu 5d": {"electrons_per_atom": 1.2, "centre_eV": -3.39, "lower_mark_eV": -5.7, "upper_mark_eV": -1.2}, "Eu 4f": {"electrons_per_atom": 6.3, "centre_eV": -1.04, "lower_mark_eV": -1.9, "upper_mark_eV": -0.5}, "Pt 5d": {"electrons_per_atom": 8.2, "centre_eV": -2.99, "lower_mark_eV": -5.9, "upper_mark_eV": -0.5}, "O 2p": {"electrons_per_atom": 4.9, "centre_eV": -3.11, "lower_mark_eV": -5.5, "upper_mark_eV": -1.0}}, "states_at_the_fermi_level_per_eV_per_atom": 0.55, "mean_states_per_eV_per_atom_in_ranges_from_the_fermi_level": {"−1.5 to 0 eV": 1.3, "−0.3 to 0 eV": 0.55, "0 to 0.3 eV": 0.68, "0 to 1.5 eV": 0.15}, "shares_at_the_fermi_level_percent": {"Eu 4f": 63, "O 2p": 20, "Pt 5d": 14, "Eu 5d": 1, "the rest": 2}, "states_at_the_fermi_level_per_eV_per_atom_of_its_element": {"Ba 5d": 0.024, "Eu 5d": 0.023, "Eu 4f": 1.57, "Pt 5d": 0.69, "O 2p": 0.2}}, "structure": {"cell": {"a": 6.7, "c": 5.905}, "sites": [["Ba", "2a", 0, 0, 0], ["Eu", "4h", 0.1767, 0.6767, 0.5], ["Pt", "2c", 0, 0.5, 0], ["O", "2b", 0, 0, 0.5], ["O", "8i", 0.1392, 0.3571, 0.2495]], "relaxed_in": "r²SCAN", "starting_structure": "a measured one from the Crystallography Open Database"}, "ground_state": {"method": "r²SCAN", "program": "our DFT code", "energy_above_hull_meV_per_atom": 0, "magnetic_order": "ferromagnetic"}, "notes_on_the_results": {"notes": ["Within 1.5 eV of the Fermi level the density of states, per eV and atom and averaged over about 0.1 eV, is highest (2.50) at −0.80 eV. It stays above half of that from −0.97 to −0.43 eV. Within 1.5 eV of the Fermi level it is lowest (0.000) at the upper end of that range.", "The remaining notes are on the crystal's structure and ground state.", "The crystal's structure is within 0.1 Å of space group P4/mbm.", "Its Eu has a moment of about 6 μB, which marks it as trivalent, or nearly so. The real trivalent ion has no moment in its ground state, since its orbital moment, which is left out here, cancels its spin. r²SCAN also puts its one empty majority-spin 4f level at or just above the Fermi level, which closes any real gap or makes it far too narrow.", "r²SCAN puts europium's filled 4f states too high, which often closes a gap, and then makes its magnetic order unreliable. In that functional the crystal's electrons nearly fill whole bands, so the real one may well be a semiconductor."]}, "run_times": {"this_property": ["Our DFT code, r²SCAN single point with density of states, 2 runs (18 atoms, 6×6×6 k-mesh, 1,100-point k-mesh for the density of states, spin-polarised): 3.6 min each on 16 vCPUs (AMD EPYC).", "Of these, the runs added for the analysis of the shells (methods run: r²SCAN) used 57 vCPU-minutes.", "Of these, the runs added for the analysis of the Fermi level (methods run: r²SCAN) used 57 vCPU-minutes.", "A calculation may also rest on runs that weren't added for it."]}}